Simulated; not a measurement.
{"formula": "La4GaPS2", "space_group": "P2/m", "property": "electric field gradients and quadrupole couplings", "method": {"name": "r²SCAN+rVV10", "program": "dft", "known_error": "In our tests on 74 crystals, 83 quadrupole couplings of various elements lay typically 10% from the measured ones, and within 25% four times in five, though small ones can be far off."}, "notes": ["The gradients are for atoms at rest. Vzz is the tensor's principal value of largest size. A coupling is the size of eQVzz/h, for the isotope's tabulated quadrupole moment Q (Stone, IAEA, INDC(NDS)-0833, 2021). A site's number counts its element's sites in the structure's order."], "caution": "Some of these results are doubtful; see the notes after them.", "values": {"sites": {"La1": {"Vzz_1e21_V_per_m2": -1.17, "asymmetry": 0.75, "isotope": "139La", "quadrupole_coupling_size_MHz": 5.84, "highest_NQR_line_MHz": 1.18}, "La2": {"Vzz_1e21_V_per_m2": -1.12, "asymmetry": 0.63, "isotope": "139La", "quadrupole_coupling_size_MHz": 5.57, "highest_NQR_line_MHz": 1.14}, "Ga": {"Vzz_1e21_V_per_m2": 7.47, "asymmetry": 0.17, "Vzz_axis": "along b", "isotope": "69Ga", "quadrupole_coupling_size_MHz": 30.9, "highest_NQR_line_MHz": 15.5}, "P": {"Vzz_1e21_V_per_m2": 0.76, "asymmetry": 0.18}, "S1": {"Vzz_1e21_V_per_m2": -1.21, "asymmetry": 0.74, "isotope": "33S", "quadrupole_coupling_size_MHz": 2.03, "highest_NQR_line_MHz": 1.1}, "S2": {"Vzz_1e21_V_per_m2": -1.47, "asymmetry": 0.3, "isotope": "33S", "quadrupole_coupling_size_MHz": 2.47, "highest_NQR_line_MHz": 1.26}}}, "structure": {"cell": {"a": 7.406, "b": 4.199, "c": 7.441, "beta": 108.97}, "sites": [["La", "2m", 0.2472, 0, 0.7451], ["La", "2n", 0.2551, 0.5, 0.2571], ["Ga", "1a", 0, 0, 0], ["P", "1f", 0, 0.5, 0.5], ["S", "1e", 0.5, 0.5, 0], ["S", "1g", 0.5, 0, 0.5]], "relaxed_in": "r²SCAN+rVV10", "starting_structure": "a calculated one from the Alexandria database"}, "ground_state": {"method": "r²SCAN+rVV10", "program": "dft", "energy_above_hull_meV_per_atom": 84, "magnetic_order": "none"}, "notes_on_the_results": {"notes": ["By Löwdin's projections, Ga's p orbital along the axis of Vzz holds 0.71 electrons, and the two across it 0.86 each on average. These counts move charge from anions to cations, so they compare only between sites with like neighbours, and to about 0.03 electron. In our tests an imbalance of under 0.2 electron followed the gradient poorly.", "At La1, La2, P, S1 and S2, a coarser mesh of k-points may change the gradient by up to a quarter, or by 0.04 × 10²¹ V/m² where it is small."]}, "run_times": {"this_property": ["r²SCAN+rVV10 single point with electric field gradients, 2 runs (8 atoms): 12 s (864 k-points) and 25 s (1,760 k-points) on 16 vCPUs (AMD EPYC).", "r²SCAN+rVV10 single point (8 atoms, 384 k-points): 11 s on 16 vCPUs (AMD EPYC).", "Together these used 13 vCPU-minutes."]}}